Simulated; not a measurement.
{"formula": "RbYSnCl6", "space_group": "P312", "property": "Bader charges", "method": {"name": "r²SCAN+rVV10, with Bader's analysis of the density", "program": "our DFT code", "known_error": "In our tests on over 100 crystals, our DFT code's and VASP's mean charges of an element differed by 0.01 e in the median, and by about 0.3 e at most, in perchlorates, where our DFT code's match a calculation with all the electrons."}, "notes": ["A Bader charge is not an oxidation state: in a salt it's usually smaller, and in an alloy it also counts how the atoms share the space.", "Our own script averages the atoms' charges, and gives any maximum of the density on a bond between two like atoms of a non-metal or metalloid to those atoms.", "The values leave out spin–orbit coupling.", "The remaining notes are on the crystal's structure and ground state.", "The gap of a halide in r²SCAN+rVV10 is typically 25 to 35% too narrow, by our tests.", "With spin–orbit coupling a gap in r²SCAN+rVV10 is usually too narrow, so it needn't be nearer the real one than the gap without."], "structure": {"cell": {"a": 7.216, "c": 6.638}, "sites": [["Rb", "1a", 0, 0, 0], ["Y", "1d", "1/3", "2/3", 0.5], ["Sn", "1f", "2/3", "1/3", 0.5], ["Cl", "6l", 0.0198, 0.3829, 0.2711]], "relaxed_in": "r²SCAN+rVV10", "starting_structure": "a calculated one from the Alexandria database"}, "values": {"mean_charges_e": {"Rb": 0.88, "Y": 2.18, "Sn": 1.37, "Cl": -0.74}, "mean_basin_volumes_Å3": {"Rb": 29.1, "Y": 14.0, "Sn": 22.4, "Cl": 36.5}}, "ground_state": {"method": "r²SCAN+rVV10", "program": "our DFT code", "energy_above_hull_meV_per_atom": 53, "magnetic_order": "none"}, "notes_on_the_results": {"notes": ["The basins leave out 5% of the cell, where the density is under 0.001 electrons per bohr³."]}, "run_times": {"this_property": ["Our DFT code, r²SCAN+rVV10 single point with Bader charges (9 atoms, 150 k-points): 38 s on 4 vCPUs (Intel Xeon)."]}}